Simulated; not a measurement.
{"formula": "Cs2Na3I5", "space_group": "C2/m", "property": "orbital make-up of the electronic states", "method": {"name": "r²SCAN+rVV10, with Löwdin's projections of the states", "program": "our DFT code", "known_error": "In our tests on 61 crystals, our DFT code and VASP agreed within 0.05 eV on a centre and 1 point on a share nine times in ten, but another choice of orbitals often changes a share by 10 to 60% of itself, and typically moves a centre by 0.1 eV, or by 0.3 for an early metal's d and 0.7 for a metal's p."}, "notes": ["Our DFT code projects the states on free atoms' orbitals, made orthogonal by Löwdin's method, and our own script averages over energy, so counts and shares are approximate.", "A shell's centre is the mean energy of the middle 80% of its filled states, over all its element's atoms, and its marks are the means around their 10% and 90% points. Its count includes its share of the bonds, so a formally empty shell has one too.", "Energies are from the valence-band top, and states are counted down to −17 eV. A shell may have gaps between its marks, so its centre is a mean and needn't be a level. Weight in a distant band can pull a mark far out, and the centre too.", "The shares of the highest filled and the lowest empty state are means over any states that are degenerate with them. Those within 0.3 eV can differ, since a flatter band nearby can outweigh that state.", "The empty d shell of Cs isn't projected on, so the other atoms' shares take in part of that weight.", "These states are calculated without spin–orbit coupling, which would split Cs 5p and I 5p.", "The remaining notes are on the crystal's structure and ground state.", "The gap of a halide in r²SCAN+rVV10 is typically 25 to 35% too narrow, by our tests.", "With spin–orbit coupling a gap in r²SCAN+rVV10 is usually too narrow, so it needn't be nearer the real one than the gap without."], "caution": "Some of these results are doubtful; see the notes after them.", "structure": {"cell": {"a": 17.171, "b": 4.889, "c": 12.235, "beta": 124.85}, "sites": [["Cs", "4i", 0.1732, 0, 0.7684], ["Na", "2a", 0, 0, 0], ["Na", "4i", 0.3852, 0, 0.6231], ["I", "2d", 0, 0.5, 0.5], ["I", "4i", 0.1902, 0, 0.3123], ["I", "4i", 0.4197, 0, 0.0864]], "relaxed_in": "r²SCAN+rVV10", "starting_structure": "a calculated one from the Alexandria database"}, "values": {"filled_shells": {"Cs 5p": {"electrons_per_atom": 6.0, "centre_eV": -7.11, "lower_mark_eV": -7.2, "upper_mark_eV": -7.0}, "I 5p": {"electrons_per_atom": 5.7, "centre_eV": -0.84, "lower_mark_eV": -1.6, "upper_mark_eV": -0.3}}, "shares_within_0.3_eV_of_the_valence_band_top_percent": {"I 5p": 98, "the rest": 2}, "shares_within_0.3_eV_of_the_conduction_band_bottom_percent": {"I 5p": 3, "the rest": 97}, "shares_of_the_highest_filled_state_percent": {"I 5p": 99, "the rest": 1}, "shares_of_the_lowest_empty_state_percent": {"the rest": 100}}, "ground_state": {"method": "r²SCAN+rVV10", "program": "our DFT code", "energy_above_hull_meV_per_atom": 33, "magnetic_order": "none"}, "notes_on_the_results": {"notes": ["The highest energy at which Cs 5p holds most of the states is −7.01 eV, and the next band begins 5.10 eV above that.", "The rest of the states lies in shells that aren't named, such as most elements' outer s, or in no orbital, as between the atoms. At the conduction-band bottom it is so large that the named shells are a poor description. Most metals' empty p shells aren't projected on, so their neighbours' counts and shares take in part of that weight.", "The remaining notes are on the crystal's structure and ground state.", "Learned potentials relaxed some other structures of this formula and put them higher, and DFT didn't calculate them, so one may still be lower."]}, "run_times": {"this_property": ["Our DFT code, r²SCAN+rVV10 single point with density of states (10 atoms, 6×6×6 k-mesh, 12×12×12 k-mesh for the density of states): 2.4 min on 16 vCPUs (Intel Xeon)."]}}